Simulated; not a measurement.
{"material": "amorphous Sc₀.₇Tm₀.₃O₁.₅ on 4H-SiC", "family": "amorphous insulators on GaN and silicon carbide", "design": {"channel": "4H-SiC", "host": "Sc", "guest": "Tm", "share": 0.3, "nitrogen": 0}, "what": "one cell of amorphous Sc₀.₇Tm₀.₃O₁.₅", "formula": "Sc28Tm12O60", "method": "Quenched from the melt with the learned potential PET-MAD, which also gave the vibrations, and relaxed with its cell in r²SCAN (our DFT code). The gap with vibrations is from one snapshot, so its difference from the gap at rest is noisy. A gap is at Γ. It passes over one filled level for every 20 anions, and up to as many empty ones that are spread over fewer than ten atoms. The optical permittivity is from r²SCAN in VASP.", "check_against_measurements": {"summary": "Barriers for holes were compared with 18 photoemission values from three groups, mostly of simple oxides on GaN. A change of insulator within one group's values was 0.63 eV off, against 1.03 eV for predicting no change, but among the metal oxides alone it was hardly better than predicting no change. Barriers for electrons failed the same check (1.6 eV off, no better than no change), and oxynitrides, the interface's own dipole and the other properties are unchecked.", "properties": {"barrier for holes": {"bar": "missed, with an error in a change of 0.63 eV, where 0.5 was allowed and predicting no change gives 1.03", "least_change_taken_as_resolved": "0.65 eV"}}, "failed": {"barrier for electrons": "an error in a change of 1.63 eV, against a bar of 0.50 and 1.60 for predicting no change"}}, "known_limit": "Against 12 measured cases on GaN and SiC, ten of this method's conduction edges were within about 0.8 eV, as often high as low. MgO's was about 3 eV too low, and that of an oxide of Al and Ti 1.5 eV too high. So a change in the barrier for electrons between insulators was no better than predicting none. Where our DFT code holds a lanthanide's 4f shell in the core, it uses pslibrary's PAW files with an added f projector. That projector was set by agreement with VASP, so a repeat in VASP isn't wholly independent.", "caveats": ["The learned potential treated Tm as Lu. DFT has Tm with its 4f shell in the core, so the edges leave out any 4f levels.", "By our own rule, a cell is partly crystallised if its cations' strongest Bragg peak is over half a perfect crystal's. Glassy ones have 0.15 to 0.4 of it, and some lie between.", "The hybrid's gaps of these glasses can miss those of real films by about 2 eV either way. Silica's is 9.9 eV against a measured 8.9 (Afanas'ev and Stesmans, 2000), and MgO's barriers on GaN are 2.3 eV for holes and 0.1 for electrons, against a measured 1.2 and 2.8 (Supardan and colleagues, 2019)."], "quench_ps": 13.8, "partly_crystallised": false, "gap_ev": {"r2scan": 4.375, "hse06": 5.542, "dielectric_dependent_pbe0": 6.29, "dielectric_dependent_pbe0_with_vibrations": 6.283}, "cations": {"Sc": {"anions_around": 5.679, "median_bond_angstrom": 2.107}, "Tm": {"anions_around": 6.5, "median_bond_angstrom": 2.247}}, "largest_force_left_ev_angstrom": 0.017, "structure_from_learned_potential": {"lattice_angstrom": [[10.891, 0.0, 0.0], [0.0, 10.891, 0.0], [0.0, 0.0, 10.891]], "sites_fractional": [["O", 0.7884, 0.3277, 0.7168], ["Tm", 0.6126, 0.064, 0.3954], ["O", 0.8308, 0.606, 0.828], ["O", 0.6135, 0.8681, 0.3462], ["Sc", 0.745, 0.5016, 0.6907], ["Tm", 0.9386, 0.9787, 0.5635], ["O", 0.5662, 0.3589, 0.0657], ["Sc", 0.6879, 0.8457, 0.6668], ["O", 0.6484, 0.6528, 0.0442], ["O", 0.2569, 0.3231, 0.639], ["Sc", 0.0748, 0.9769, 0.8568], ["O", 0.9376, 0.8515, 0.9039], ["Tm", 0.1569, 0.4927, 0.6983], ["O", 0.8166, 0.0208, 0.422], ["O", 0.4841, 0.4501, 0.5512], ["Sc", 0.5513, 0.8445, 0.0149], ["Sc", 0.216, 0.6442, 0.3613], ["Sc", 0.2375, 0.4074, 0.9986], ["O", 0.6866, 0.1539, 0.9629], ["Sc", 0.2311, 0.2014, 0.7976], ["O", 0.4301, 0.6947, 0.4158], ["O", 0.0866, 0.8741, 0.6931], ["Tm", 0.8107, 0.8897, 0.266], ["Sc", 0.5044, 0.1965, 0.9639], ["O", 0.6064, 0.0011, 0.6015], ["O", 0.3634, 0.5242, 0.0495], ["O", 0.8228, 0.0613, 0.7339], ["O", 0.4236, 0.863, 0.1437], ["O", 0.4584, 0.9992, 0.9229], ["Tm", 0.7579, 0.5411, 0.1742], ["Tm", 0.9736, 0.7191, 0.7435], ["O", 0.675, 0.8618, 0.8478], ["Sc", 0.4468, 0.3746, 0.7212], ["O", 0.2479, 0.8303, 0.421], ["O", 0.1147, 0.623, 0.8554], ["O", 0.2958, 0.0691, 0.6675], ["O", 0.0897, 0.4674, 0.0871], ["O", 0.7249, 0.1243, 0.235], ["O", 0.1907, 0.1017, 0.9531], ["Tm", 0.5198, 0.55, 0.9414], ["Sc", 0.0582, 0.1107, 0.1106], ["Sc", 0.6881, 0.1766, 0.6642], ["Sc", 0.2867, 0.7229, 0.8493], ["O", 0.2925, 0.4923, 0.3021], ["O", 0.1583, 0.7522, 0.2131], ["O", 0.8496, 0.798, 0.6095], ["Tm", 0.9198, 0.6372, 0.4497], ["O", 0.2498, 0.565, 0.5354], ["Sc", 0.1374, 0.1899, 0.5412], ["Sc", 0.3279, 0.4004, 0.4596], ["O", 0.5936, 0.7031, 0.612], ["O", 0.1135, 0.0215, 0.4755], ["O", 0.2093, 0.2705, 0.3922], ["O", 0.8322, 0.4035, 0.0319], ["O", 0.5799, 0.5291, 0.2819], ["O", 0.7342, 0.8894, 0.073], ["O", 0.3497, 0.8118, 0.6883], ["Sc", 0.6243, 0.3937, 0.4126], ["Sc", 0.1199, 0.3899, 0.2536], ["O", 0.0777, 0.1209, 0.7276], ["O", 0.0893, 0.3579, 0.8461], ["O", 0.9727, 0.827, 0.4024], ["Sc", 0.0581, 0.7768, 0.0689], ["O", 0.0002, 0.2354, 0.2273], ["O", 0.9478, 0.1038, 0.954], ["Tm", 0.4586, 0.9975, 0.7312], ["O", 0.5231, 0.1953, 0.7486], ["Sc", 0.4139, 0.6457, 0.5996], ["Tm", 0.9345, 0.2305, 0.7957], ["O", 0.4295, 0.1309, 0.1167], ["Tm", 0.6242, 0.6773, 0.4116], ["O", 0.9616, 0.2142, 0.5377], ["O", 0.4179, 0.0378, 0.3787], ["O", 0.6794, 0.2313, 0.4882], ["Sc", 0.7283, 0.2658, 0.1101], ["O", 0.4612, 0.308, 0.3411], ["O", 0.0543, 0.5379, 0.3523], ["Sc", 0.7877, 0.0055, 0.9282], ["O", 0.5898, 0.4673, 0.7821], ["Sc", 0.4374, 0.4328, 0.1958], ["O", 0.3461, 0.5513, 0.7654], ["O", 0.7623, 0.3679, 0.2796], ["O", 0.1933, 0.8561, 0.9547], ["O", 0.989, 0.936, 0.1618], ["O", 0.7911, 0.6885, 0.3016], ["Sc", 0.3364, 0.1716, 0.271], ["Sc", 0.9665, 0.5008, 0.9625], ["Sc", 0.1128, 0.9073, 0.3147], ["Sc", 0.2273, 0.9144, 0.5827], ["O", 0.4515, 0.731, 0.9137], ["Sc", 0.4194, 0.8613, 0.326], ["O", 0.9903, 0.5668, 0.6251], ["O", 0.2085, 0.0404, 0.2047], ["O", 0.7426, 0.5261, 0.5019], ["O", 0.3598, 0.3077, 0.8839], ["Tm", 0.8583, 0.2136, 0.3677], ["Sc", 0.3186, 0.9911, 0.054], ["O", 0.9136, 0.6523, 0.0679], ["Sc", 0.789, 0.7373, 0.9586], ["O", 0.2654, 0.3104, 0.1489]]}, "structure_after_r2scan": {"lattice_angstrom": [[11.139, -0.104, -0.023], [-0.104, 10.737, 0.128], [-0.023, 0.128, 10.851]], "sites_fractional": [["O", 0.7865, 0.328, 0.719], ["Tm", 0.612, 0.0649, 0.3982], ["O", 0.8304, 0.6029, 0.8309], ["O", 0.6141, 0.8716, 0.3444], ["Sc", 0.7402, 0.5026, 0.6943], ["Tm", 0.9432, 0.9725, 0.562], ["O", 0.5626, 0.3652, 0.066], ["Sc", 0.6944, 0.8515, 0.6677], ["O", 0.6459, 0.6549, 0.0396], ["O", 0.2624, 0.3206, 0.6354], ["Sc", 0.0757, 0.9733, 0.8564], ["O", 0.9383, 0.8499, 0.9035], ["Tm", 0.1614, 0.4913, 0.6962], ["O", 0.8158, 0.0232, 0.4288], ["O", 0.4855, 0.4518, 0.5498], ["Sc", 0.5525, 0.846, 0.0179], ["Sc", 0.2131, 0.644, 0.3629], ["Sc", 0.2365, 0.4071, 0.9927], ["O", 0.6831, 0.1534, 0.9655], ["Sc", 0.2317, 0.1979, 0.7965], ["O", 0.4334, 0.6979, 0.4213], ["O", 0.0866, 0.8699, 0.6918], ["Tm", 0.8102, 0.8978, 0.2662], ["Sc", 0.5031, 0.1951, 0.9621], ["O", 0.6038, 0.0019, 0.6027], ["O", 0.3594, 0.5291, 0.0421], ["O", 0.8217, 0.0584, 0.7288], ["O", 0.4228, 0.8593, 0.1443], ["O", 0.456, 0.0002, 0.9261], ["Tm", 0.7506, 0.5453, 0.1753], ["Tm", 0.9761, 0.7125, 0.7451], ["O", 0.6754, 0.8661, 0.8482], ["Sc", 0.4463, 0.3691, 0.7191], ["O", 0.2474, 0.83, 0.421], ["O", 0.1166, 0.6145, 0.8539], ["O", 0.2994, 0.0644, 0.6715], ["O", 0.0896, 0.461, 0.0816], ["O", 0.7293, 0.123, 0.2375], ["O", 0.1894, 0.0974, 0.953], ["Tm", 0.5175, 0.5492, 0.9368], ["Sc", 0.0592, 0.115, 0.1073], ["Sc", 0.6854, 0.1758, 0.6679], ["Sc", 0.2879, 0.716, 0.8582], ["O", 0.2932, 0.498, 0.2989], ["O", 0.153, 0.7537, 0.2151], ["O", 0.8498, 0.7918, 0.6115], ["Tm", 0.9191, 0.6352, 0.4485], ["O", 0.2558, 0.5637, 0.5345], ["Sc", 0.1395, 0.1914, 0.5384], ["Sc", 0.3315, 0.4025, 0.4582], ["O", 0.5932, 0.7089, 0.6177], ["O", 0.115, 0.0224, 0.4741], ["O", 0.214, 0.2714, 0.3895], ["O", 0.8273, 0.405, 0.0412], ["O", 0.5773, 0.5343, 0.2823], ["O", 0.7382, 0.8909, 0.0723], ["O", 0.3446, 0.8069, 0.6905], ["Sc", 0.6204, 0.3946, 0.4139], ["Sc", 0.1235, 0.3894, 0.2523], ["O", 0.083, 0.1118, 0.7198], ["O", 0.0992, 0.3456, 0.8365], ["O", 0.9717, 0.8301, 0.4037], ["Sc", 0.0528, 0.7779, 0.0722], ["O", 0.0031, 0.2331, 0.2329], ["O", 0.9515, 0.1083, 0.9448], ["Tm", 0.4583, 0.9869, 0.734], ["O", 0.5232, 0.1931, 0.7492], ["Sc", 0.416, 0.6482, 0.6043], ["Tm", 0.9423, 0.2292, 0.7695], ["O", 0.4253, 0.1317, 0.1161], ["Tm", 0.6238, 0.6801, 0.4159], ["O", 0.9665, 0.2233, 0.5441], ["O", 0.4203, 0.0383, 0.3792], ["O", 0.6807, 0.2333, 0.4906], ["Sc", 0.7193, 0.2674, 0.1119], ["O", 0.4597, 0.3108, 0.3398], ["O", 0.0553, 0.5357, 0.3534], ["Sc", 0.7905, 0.013, 0.9279], ["O", 0.5869, 0.4644, 0.7805], ["Sc", 0.4347, 0.4392, 0.1939], ["O", 0.3475, 0.5482, 0.7687], ["O", 0.7558, 0.37, 0.2826], ["O", 0.1917, 0.8501, 0.9562], ["O", 0.9897, 0.9394, 0.1604], ["O", 0.7888, 0.693, 0.3024], ["Sc", 0.3357, 0.1715, 0.2703], ["Sc", 0.9591, 0.4996, 0.9684], ["Sc", 0.1135, 0.9093, 0.3152], ["Sc", 0.2272, 0.9132, 0.5845], ["O", 0.4542, 0.7372, 0.9101], ["Sc", 0.4196, 0.8615, 0.3271], ["O", 0.9973, 0.5659, 0.6224], ["O", 0.208, 0.0412, 0.203], ["O", 0.7407, 0.5285, 0.5048], ["O", 0.3605, 0.3041, 0.8838], ["Tm", 0.8578, 0.2191, 0.371], ["Sc", 0.3162, 0.9874, 0.055], ["O", 0.9101, 0.6509, 0.0691], ["Sc", 0.7875, 0.7403, 0.9566], ["O", 0.2656, 0.3125, 0.1475]]}, "run_times": ["r²SCAN and HSE06 on the channel's crystal in our DFT code (8 atoms): 8 s on 16 vCPUs (Intel Xeon).", "melt, quench and vibrations of the glass with PET-MAD, 6 runs (100 atoms): 911 to 2,059 s each on 4 vCPUs (AMD EPYC, Intel Xeon).", "r²SCAN relaxation of the glass in our DFT code, 6 runs (100 atoms): 179 to 598 s each on 16 vCPUs (Intel Xeon).", "levels of the glass in our DFT code, once with HSE06 and twice with dielectric-dependent PBE0, 6 runs (100 atoms): 353 to 1,110 s each on 16 vCPUs (Intel Xeon).", "melt and quench of the insulator on the channel with PET-MAD, 10 runs (280 atoms): 1,234 to 3,355 s each on 16 vCPUs (AMD EPYC).", "r²SCAN relaxation of the stack in our DFT code, 10 runs (376 atoms): 330 to 681 s each on 16 vCPUs (Intel Xeon)."]}